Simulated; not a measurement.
{"formula": "InAlS3", "space_group": "Cmc2_1", "property": "second-order optical susceptibility", "method": {"name": "r²SCAN perturbation theory to third order, for the electrons at low frequency with the ions held, on the structure from r²SCAN+rVV10", "program": "The DFT code for the response for the crystal's structure, with our own scripts for the figures over directions", "known_error": "In our tests on 17 crystals with gaps over 1.5 eV in r²SCAN, a main entry was typically 15% from the one measured with infrared light and at worst 3 times it, in NaNO₂, and small entries were far rougher."}, "notes": ["The response has local fields but no excitons, and keeps r²SCAN's own gap, which is about 2.5 eV on its k-mesh, though a mesh can miss the band edges.", "d is half of χ⁽²⁾, in Voigt's notation with x, y and z along a, b and c. Symmetry, and Kleinman's at low frequency, gives the entries that aren't listed, and all change sign in the inverted crystal.", "A powder's d is Kurtz and Perry's root mean square over orientations, which ignores phase matching. The largest d is a size, without its sign.", "Miller's ratio is the powder's d over the cube of the mean linear susceptibility.", "The remaining notes are on the crystal's structure and ground state.", "The gap in r²SCAN+rVV10 is typically 20 to 30% too narrow, by our tests."], "values": {"powder_d_pm_per_V": 4.57, "largest_d_with_pump_and_harmonic_polarised_alike_pm_per_V": 6.2, "light_polarised_for_that_d": "at θ = 50° from z and φ = 90° from x", "d_pm_per_V": {"d32": 4.85, "d31": 3.43, "d33": 2.69}, "refractive_indices_for_light_polarised": {"along a": 2.407, "along b": 2.181, "along c": 2.416}, "miller_ratio_pm_per_V": 0.051}, "structure": {"cell": {"a": 3.763, "b": 19.274, "c": 6.139}, "sites": [["In", "4a", 0, 0.1665, 0], ["Al", "4a", 0, 0.3857, 0.0603], ["S", "4a", 0, 0.065, 0.7016], ["S", "4a", 0, 0.2808, 0.2391], ["S", "4a", 0, 0.3949, 0.6996]], "relaxed_in": "r²SCAN+rVV10", "starting_structure": "a calculated one from the Alexandria database"}, "ground_state": {"method": "r²SCAN+rVV10", "program": "dft", "energy_above_hull_meV_per_atom": 3, "magnetic_order": "none"}, "notes_on_the_results": {"notes": ["The structure was relaxed with older ones."]}, "run_times": {"this_property": ["r²SCAN DFPT Raman tensors and χ⁽²⁾ with their ground state (10 atoms, 48 k-points, further k-points of its own for the field's response): 96 s on 16 vCPUs (Intel Xeon)."]}}